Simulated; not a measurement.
{"material": "amorphous As₁₃Se₅₆S₃₁", "nominal_atomic_percent": {"As": 13.0, "S": 31.0, "Se": 56.0}, "how_its_cells_were_made": "A learned potential (a NEP) cooled 6 melts of about 100 atoms (starting temperature 1200 K) at 0.7 K/ps, under 0.3 GPa, and another, PET-MAD, annealed them. VASP, in r²SCAN+rVV10 without spin, then relaxed each glass's atoms and volume at 0 K. The melts were cooled under a load, which was chosen to bring six trial glasses near their measured densities. So fast a quench leaves more disorder than a real glass has, and the composition may really crystallise or unmix.", "cell": "Number 6 of 6. One cell's values scatter about the glass's.", "atoms_in_the_cell": {"As": 14, "S": 32, "Se": 58}, "structure": {"method": "A learned potential's quench, last relaxed in r²SCAN+rVV10 by our DFT code.", "cubic_cell_side_angstrom": 14.528, "positions_angstrom": {"As": [[8.75, 11.52, 8.86], [8.47, 11.51, 5.32], [13.3, 11.6, 9.42], [11.05, 8.25, 8.3], [8.42, 12.09, 2.05], [5.66, 13.71, 1.43], [14.41, 14.35, 10.96], [9.58, 1.55, 8.14], [9.8, 7.83, 5.27], [5.78, 10.1, 7.34], [3.44, 7.07, 7.79], [0.17, 4.13, 9.11], [5.24, 5.7, 4.49], [14.51, 9.74, 5.16]], "S": [[9.0, 13.24, 3.93], [5.81, 3.58, 3.78], [13.22, 5.47, 1.22], [3.9, 13.47, 12.73], [7.41, 8.31, 11.81], [9.69, 12.45, 6.99], [7.93, 9.61, 7.84], [12.56, 2.29, 7.05], [1.1, 2.37, 10.2], [12.05, 13.66, 2.53], [2.16, 14.35, 13.46], [0.58, 3.69, 4.32], [10.38, 9.12, 10.32], [13.09, 8.09, 9.28], [11.05, 1.06, 6.44], [13.05, 10.1, 0.01], [13.79, 0.06, 2.07], [4.92, 1.95, 4.62], [13.31, 3.4, 1.02], [10.24, 4.96, 6.68], [11.25, 10.75, 0.76], [0.92, 10.72, 9.12], [7.7, 7.26, 5.13], [5.36, 1.38, 9.87], [7.83, 13.87, 0.76], [6.77, 12.56, 9.4], [3.73, 6.05, 0.06], [14.45, 13.12, 5.24], [7.98, 8.83, 0.53], [7.77, 3.56, 10.52], [7.7, 9.75, 13.25], [1.56, 5.07, 5.47]], "Se": [[2.11, 1.53, 8.35], [6.06, 11.66, 2.67], [12.44, 9.41, 12.51], [2.9, 6.2, 4.13], [3.97, 2.6, 13.98], [13.28, 3.23, 12.35], [5.05, 5.26, 6.93], [5.53, 6.24, 1.37], [11.67, 6.27, 14.4], [6.1, 1.67, 13.64], [3.19, 1.27, 3.42], [6.66, 5.4, 10.0], [12.24, 4.32, 6.11], [10.48, 2.9, 3.17], [12.7, 0.96, 12.24], [10.71, 6.68, 3.27], [10.31, 14.39, 9.78], [11.16, 12.95, 0.59], [12.59, 4.16, 10.3], [1.45, 8.89, 13.6], [7.65, 0.63, 7.05], [9.33, 4.13, 12.0], [0.76, 8.13, 2.27], [2.89, 9.44, 11.88], [12.69, 7.01, 12.41], [9.96, 10.01, 4.15], [0.87, 13.06, 1.97], [4.88, 8.48, 8.96], [7.63, 2.82, 0.5], [3.27, 5.67, 9.78], [7.25, 6.0, 7.72], [5.58, 9.03, 5.19], [3.39, 12.28, 4.7], [6.13, 2.17, 7.98], [1.89, 13.11, 6.3], [4.15, 4.71, 12.93], [11.24, 2.66, 0.95], [8.05, 4.81, 13.85], [3.3, 9.91, 4.96], [1.37, 1.69, 4.84], [9.45, 7.48, 11.48], [14.37, 7.13, 7.73], [13.3, 7.76, 5.74], [1.05, 5.93, 10.46], [13.38, 12.26, 11.72], [4.7, 12.2, 14.35], [13.13, 11.53, 6.04], [2.38, 9.46, 1.28], [3.63, 0.08, 9.31], [9.21, 4.87, 3.16], [13.54, 9.56, 2.97], [5.99, 8.56, 1.46], [13.53, 13.91, 8.72], [8.65, 0.4, 11.35], [7.39, 12.91, 11.47], [10.09, 6.0, 8.68], [2.27, 11.43, 10.7], [0.86, 12.7, 14.16]]}}, "density": {"method": "The volume that VASP's r²SCAN+rVV10 gave after the learned potential's quench.", "known_error": "It was about 4% under the measured density in 32 chalcogenide glasses and films.", "g_per_cm3": 3.6}, "thermal_conductivity": {"method": "Calculated by the harmonic theory of Allen and Feldman, in r²SCAN+rVV10 without spin, by our plane-wave PAW DFT code. That relaxed the cell's atoms again at its volume, to 0.003 eV/Å, and found its force constants by perturbation theory, at 300 eV and Γ. They were interpolated to 4×4×4 wavevectors, with the long-ranged forces of the Born charges. A mode's diffusivity sums its couplings to the others by the heat flux, and we gave that sum's delta function a Gaussian's standard deviation of 0.41 meV, which is four spacings of the lower half of the modes. The modes have Bose–Einstein statistics, and the structure is frozen at every temperature. Anharmonicity, the long free paths of sound waves, any electrons' heat and a film's interfaces are left out.", "known_error": "It usually reads low, and it failed its check on changes. For about 35 chalcogenide glasses and films at room temperature, it gave a median of about 0.75 of the measured value, and 0.6 to 1.15 for eight in ten. Most bulk selenides read about 0.7, as did Ge₂Sb₂Te₅, the best-measured film, while one laboratory's films and two Te-rich glasses mostly read high. It followed the changes among bulk Ge–Ga–Se glasses, but among like tellurides it did worse than assuming none. Other temperatures are unchecked, and many such glasses soften or crystallise below 600 K.", "cautions": ["Some of these results are doubtful; see the notes after them."], "at_300_k_w_per_m_k": 0.13, "along_x_y_and_z_at_300_k_w_per_m_k": [0.122, 0.143, 0.124], "by_temperature_w_per_m_k": {"100 K": 0.119, "150 K": 0.125, "200 K": 0.128, "250 K": 0.129, "300 K": 0.13, "400 K": 0.13, "500 K": 0.131, "600 K": 0.131}, "notes_on_the_results": {"cautions": ["In this cell, some interpolated modes away from Γ are imaginary, and are left out."]}}, "dielectric_response": {"method": "Perturbation theory in r²SCAN+rVV10 by our DFT code, on one shifted k-point, with the ions' part from the harmonic modes at Γ. One soft mode can dominate that part in a cell.", "known_error": "These weren't checked against measurements, and defect levels in a quenched cell's gap can inflate them. In 99 chalcogenide cells the electronic constant was a median 6% above that of a method in VASP, and the static one 9%.", "electronic_dielectric_constant": 6.8, "static_dielectric_constant": 9.7, "mean_born_charges_e": {"As": 1.81, "S": -0.53, "Se": -0.14}}, "run_times": ["r²SCAN+rVV10 relaxation, perturbation theory with a field and Allen–Feldman sums in our DFT code (104 atoms): 1,135 s on 16 vCPUs (AMD EPYC)."]}